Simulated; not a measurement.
{"formula": "BaRu2BP", "space_group": "I4mm", "property": "Mössbauer parameters", "of": {"nucleus": "99Ru"}, "method": {"name": "r²SCAN", "program": "dft", "known_error": "In our tests its isomer shifts missed 11 measured ones by 0.06 mm/s on average, of a range of 1.9."}, "notes": ["The parameters are for atoms at rest. Velocities are for the γ ray of 89.4 keV. The coupling is eQVzz, for the excited level's tabulated quadrupole moment Q of +231 mb (Stone, IAEA, INDC(NDS)-0833, 2021).", "The isomer shift is against Ru metal, from the density at the nucleus by a straight line that is fitted to the measured shifts of 11 sites. Four of those are complex ions, which we calculated in salts of our own choice. We haven't compared this nucleus's calculated couplings with measured ones."], "structure": {"cell": {"a": 4.039, "c": 11.544}, "sites": [["Ba", "2a", 0, 0, 0], ["Ru", "4b", 0, 0.5, 0.2416], ["B", "2a", 0, 0, 0.6856], ["P", "2a", 0, 0, 0.3343]], "relaxed_in": "r²SCAN", "starting_structure": "a calculated one from the Open Quantum Materials Database"}, "values": {"sites": {"Ru": {"isomer_shift_mm_per_s": -0.25, "quadrupole_coupling_mm_per_s": 0.96, "Vzz_1e21_V_per_m2": 12.4, "asymmetry": 0.17, "Vzz_axis": "along c"}}}, "ground_state": {"method": "r²SCAN", "program": "dft", "energy_above_hull_meV_per_atom": 0, "magnetic_order": "none"}, "notes_on_the_results": {"notes": ["By Löwdin's projections, Ru's d orbitals hold 7.39 electrons, and dxy + dx²−y² − (dxz + dyz)/2 − dz² is −0.30, with z along the axis of Vzz. These counts move charge from anions to cations, so they compare only between sites with like neighbours, and to about 0.03 electron. A positive imbalance makes Vzz more positive, but uneven p orbitals, which aren't counted, often outweigh it."]}, "run_times": {"this_property": ["r²SCAN single point with electric field gradients, 2 runs (5 atoms): 31 s (2,048 k-points) and 40 s (4,000 k-points) on 4 vCPUs.", "r²SCAN single point (5 atoms, 864 k-points): 17 s on 4 vCPUs (AMD EPYC).", "Together these used 5.9 vCPU-minutes."]}}